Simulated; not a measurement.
{"formula": "TmNi3Ga2", "space_group": "P6/mmm", "property": "optical response and colour of a metal", "method": {"name": "r²SCAN", "program": "our DFT code", "known_error": "In our tests on 21 metals, its reflectance near 633 nm missed the measured one by 4 percentage points in the median, but by 19 to 28 in copper, TiN and AuAl₂, and in an earlier test by 38 in VN."}, "notes": ["The spectrum is that of independent particles, without local fields or spin–orbit coupling. The free electrons' damping isn't calculated, but taken as 0.1 eV. The transitions between bands are smeared by 0.1 eV, and their lifetimes, which would smooth peaks and dips, are left out.", "A reflectance is a flat surface's at normal incidence, and the colour is that of its mirror reflection in daylight. They and ε are means over polarisations. The film is free-standing and has that mean ε, and the sunlight is AM1.5G. The sphere is far smaller than the wavelength, and a value for a range is a mean over photon energy. The dip is the lowest clear local minimum from 390 to 750 nm, and its place is only rough.", "The 4f electrons of Tm are held in the core, so every transition from or to them is missing.", "The lowest plasmon is taken as the first energy at which ε₁ rises through zero with an ε₂ under 2, or under 5 if that zero is sharp. The strongest peak of energy loss can lie far higher. Over 8 eV ε₁ often grazes zero, so the plasmon can be many eV wide, and another zero could have counted. Its energy hasn't been tested against measurement.", "The remaining notes are on the crystal's structure and ground state.", "A real form can lie above another if it is made at high pressure or temperature. DFT can also misrank two forms, as r²SCAN puts rutile above anatase, and hcp Co above bcc.", "Tm is calculated as trivalent, with its 4f electrons held in the core, so their moment and levels are left out. Its PAW file is pslibrary's, regenerated with an added f projector that was set by agreement with VASP."], "structure": {"cell": {"a": 8.779, "c": 3.876}, "sites": [["Tm", "1a", 0, 0, 0], ["Tm", "2d", "1/3", "2/3", 0.5], ["Ni", "3f", 0.5, 0, 0], ["Ni", "6l", 0.1791, 0.3582, 0], ["Ga", "6k", 0.3167, 0, 0.5]], "relaxed_in": "r²SCAN", "starting_structure": "a calculated one from the Materials Project"}, "values": {"unscreened_plasma_energy_of_free_electrons_eV": 4.2, "least_unscreened_plasma_energy_over_polarisations_eV": 2.2, "polarisation_of_plasmon_and_onset": "along c", "lowest_plasmon_eV": 15.21, "interband_onset_eV": null, "reflectance_percent": {"450 nm": 44, "550 nm": 61, "633 nm": 64, "650 nm": 62}, "permittivity_at_633_nm": {"ε1": -7.9, "ε2": 22}, "dip_in_reflectance": {"wavelength_nm": 690, "reflectance_percent": 60}, "interband_ε2": {"0.5 eV": 80, "0.75 eV": 53, "1 eV": 31, "1.25 eV": 23, "1.5 eV": 24, "2 eV": 20, "3 eV": 11, "5 eV": 7.5}, "plasmonic_quality_−ε1/ε2_at_633_nm": 0.36, "colour_CIELAB": {"L*": 82, "a*": -1, "b*": 14, "C*": 14}, "sunlight_absorbed_by_an_opaque_piece_percent": 39, "daylight_through_a_10_nm_film_percent": 30, "width_of_hyperbolic_range_eV": 0.0, "absorption_of_a_small_sphere_in_water_um2_per_um3": {"400 to 700 nm": 20, "700 to 1350 nm": 4.6}, "mean_interband_ε2_from_800_to_2500_nm": 39}, "ground_state": {"method": "r²SCAN", "program": "our DFT code", "energy_above_hull_meV_per_atom": 10, "magnetic_order_without_4f_moments": "none"}, "notes_on_the_results": {"notes": ["The free electrons' plasma energy is 4.20 eV (2.2 across c and 6.6 along c). The plasmon is given for light polarised along c, where the crystal conducts best. With the transitions between bands, the lowest plasmon lies at 15.21 eV, where that polarisation's ε₁ rises through zero and ε₂, with the free electrons' part, is 0.73.", "Up to 8 eV, the mean ε₂ of the transitions between bands has a local peak of 13 at 3.8 eV. For light polarised along c, the ε₂ of the transitions between bands is already over 1 at 0.3 eV, the lowest energy that is looked at, so no onset is given. A clear window, in which it stays under 1 just above the plasmon, is looked for only where the plasmon lies under 5 eV.", "At 633 nm, by axis, ε is −4.2 + 24i across c and −15 + 19i along c. Depending on the polarisation, it reflects 60% across c and 71% along c, a contrast of 11 points.", "The absorption of a small sphere of it in water has no strong, clear peak between 0.5 and 5 eV, but rises to 68 μm² per μm³ by 5 eV. The sphere's plasmon needs ε₁ near −3.5 and a small ε₂.", "From 2.57 eV to 3.82 eV, ε₁ is negative for one polarisation and positive for another, and that is the widest of several such stretches. But to count as hyperbolic it has to be larger in size than ε₂ in both, and no such range is 0.05 eV wide. Within that stretch it comes nearest at 2.80 eV, where ε is 2.8 + 11i across c and −4.4 + 8.5i along c.", "The remaining notes are on the crystal's structure and ground state.", "The crystal lies 10 meV per atom above another structure of this formula, one built by analogy with a form of ErNi₃Ga₂, in space group P-62m."]}, "run_times": {"this_property": ["Our DFT code, r²SCAN single point with independent-particle optics (18 atoms, 275 k-points, 280 bands, k·p interpolation between the k-points): 3.3 min on 4 vCPUs (AMD EPYC)."]}}